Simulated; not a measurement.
{"formula": "YAuSb2", "space_group": "P4/nmm", "property": "relaxed structure and formation energy", "method": {"name": "r²SCAN", "program": "dft", "known_error": "On compounds other than oxides and halides in our tests, it missed measured formation enthalpies by 0.06 eV per atom and volumes by 1.6% on average. Its competing phases and elements may have used any of our builds. Put on one zero, their energies agreed within 0.13 meV per atom in nine of ten, but about one magnetic run in fifty ended in another state."}, "notes": ["A learned potential took the relaxation's first steps, and DFT finished it. No distortion of lower symmetry was looked for, except any that an order of spins or orbitals brings, so the crystal may be unstable against one.", "The values with spin–orbit coupling rest on a further run, with no atom moved. All the others leave it out.", "The hull is built from a list of measured and predicted phases of these elements, in the same method. Most of those were relaxed by a learned potential and then loosely by DFT, which in a few left the potential's cell as it was.", "In our tests the cohesive energies of 22 transition metals missed by 0.4 eV per atom on average, and a compound carries its elements' errors in proportion.", "The states at the Fermi level are averaged over about 0.1 eV.", "A label such as Sb1 counts that element's sites, in the structure's order.", "The formation energy is relative to hcp Y (ferromagnetic in r²SCAN, unlike the real metal; the moments lower that metal by about 40 meV per Y atom), fcc Au and rhombohedral Sb.", "Our list of phases has no other structure of this formula, so none was compared."], "values": {"formation_energy_eV_per_atom": -0.712, "energy_above_hull_meV_per_atom": 65, "cohesive_energy_eV_per_atom": 3.87, "band_gap_eV": 0.0, "states_at_fermi_level_per_eV_per_atom": 0.31, "unenhanced_sommerfeld_coefficient_mJ_per_K2_per_mol_of_atoms": 0.72, "density_g_per_cm3": 9.07, "volume_Å3_per_atom": 24.24, "magnetic_order": "none", "formation_energy_with_spin_orbit_eV_per_atom": -0.713, "band_gap_with_spin_orbit_eV": 0.0, "states_at_fermi_level_with_spin_orbit_per_eV_per_atom": 0.29, "dimensions_of_bonding": 3, "is_polar": false, "nearest_neighbours_Å": {"Au–Sb": 2.87, "Sb–Sb": 3.08, "Y–Sb": 3.17}, "neighbours": {"Y": "8 Sb (4 at 3.17 and 4 at 3.31 Å) and 4 Au at 3.41 Å [distorted cuboctahedron]", "Au": "4 Sb at 2.87 Å, 4 Au at 3.08 Å and 4 Y at 3.41 Å", "Sb1": "4 Sb at 3.08 Å and 4 Y at 3.31 Å", "Sb2": "4 Au at 2.87 Å and 4 Y at 3.17 Å"}, "lowest_mixture_of_other_formulas": [{"formula": "Y3Au3Sb4", "space_group": "I-43d", "share_of_atoms": 0.833, "formation_energy_eV_per_atom": -0.932, "structure_is_from": "the Materials Project"}, {"formula": "Sb", "share_of_atoms": 0.167}], "energy_above_that_mixture_meV_per_atom": 65}, "structure": {"origin_choice": 2, "cell": {"a": 4.354, "c": 10.23}, "sites": [["Y", "2c", 0.25, 0.25, 0.2563], ["Au", "2a", 0.75, 0.25, 0], ["Sb", "2b", 0.75, 0.25, 0.5], ["Sb", "2c", 0.25, 0.25, 0.8176]], "relaxed_in": "r²SCAN", "before_relaxation": {"source": "a calculated one from the Alexandria database", "space_group": "P4/nmm", "origin_choice": 2, "cell": {"a": 4.421, "c": 10.009}, "sites": [["Y", "2c", 0.25, 0.25, 0.2538], ["Au", "2a", 0.75, 0.25, 0], ["Sb", "2b", 0.75, 0.25, 0.5], ["Sb", "2c", 0.25, 0.25, 0.8115]]}}, "notes_on_the_results": {"notes": ["The relaxed crystal is itself among the listed phases, one built by analogy with a form of SmAuSb₂.", "No lower state came from starting with parallel spins."]}, "run_times": {"relaxation_and_ground_state": ["The learned potential PET-MAD, first guess at the structure, which DFT may not use (8 atoms): 12 s on 4 vCPUs (AMD EPYC).", "r²SCAN single point, 5 runs (8 atoms): from 8 s (192 k-points, light settings) to 18 s (432 k-points) on 4 vCPUs, summing to 59 s.", "r²SCAN relaxation (8 atoms, 196 k-points, 6 steps): 20 s on 4 vCPUs (Intel Xeon).", "r²SCAN relaxation (8 atoms, 432 k-points, 3 steps): 10 s on 16 vCPUs (Intel Xeon).", "r²SCAN single point with band energies (8 atoms, 256 k-points, bands at 115 k-points): 24 s on 4 vCPUs (Intel Xeon).", "r²SCAN single point with density of states (8 atoms, 147 k-points, 1,176-point k-mesh for the density of states): 12 s on 4 vCPUs (Intel Xeon).", "r²SCAN+SOC single point with density of states (8 atoms, 147 k-points, 1,176-point k-mesh for the density of states): 22 s on 16 vCPUs (AMD EPYC).", "Together these used 17 vCPU-minutes."]}}